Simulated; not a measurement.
{"material": "amorphous Ge₄₈Se₃₈Te₁₄", "nominal_atomic_percent": {"Ge": 48.0, "Se": 38.0, "Te": 14.0}, "how_its_cells_were_made": "A learned potential (a NEP) cooled 6 melts of about 100 atoms (starting temperature 1200 K) at 0.7 K/ps, under 0.3 GPa, and another, PET-MAD, annealed them. VASP, in r²SCAN+rVV10 without spin, then relaxed each glass's atoms and volume at 0 K. The melts were cooled under a load, which was chosen to bring six trial glasses near their measured densities. So fast a quench leaves more disorder than a real glass has, and the composition may really crystallise or unmix.", "cell": "Number 2 of 6. One cell's values scatter about the glass's.", "atoms_in_the_cell": {"Ge": 48, "Se": 38, "Te": 14}, "structure": {"method": "A learned potential's quench, last relaxed in r²SCAN+rVV10 by our DFT code.", "cubic_cell_side_angstrom": 14.021, "positions_angstrom": {"Ge": [[0.17, 12.61, 4.28], [9.43, 8.48, 7.2], [6.86, 6.67, 9.47], [0.86, 4.25, 13.18], [7.19, 14.01, 4.63], [5.56, 1.27, 8.72], [11.9, 10.7, 0.94], [4.15, 1.37, 2.53], [6.69, 9.94, 7.01], [2.45, 10.84, 13.98], [2.75, 4.54, 9.56], [14.0, 0.7, 12.49], [11.05, 3.15, 7.58], [1.09, 7.7, 10.64], [3.32, 1.54, 13.64], [7.77, 6.79, 3.69], [4.21, 8.86, 12.16], [7.16, 3.27, 3.46], [1.06, 8.4, 0.44], [5.37, 4.6, 9.52], [2.01, 3.56, 4.61], [7.4, 10.77, 3.1], [5.43, 7.56, 4.13], [3.96, 13.54, 5.61], [2.37, 6.27, 4.27], [7.24, 0.47, 1.1], [13.35, 10.96, 8.78], [11.56, 6.59, 0.57], [5.7, 8.72, 10.22], [13.65, 4.11, 7.08], [0.96, 12.49, 7.65], [5.23, 12.03, 9.74], [12.14, 7.09, 12.25], [3.34, 0.93, 7.68], [8.63, 1.34, 11.21], [11.25, 13.59, 5.94], [13.05, 8.53, 4.01], [7.32, 11.49, 12.91], [10.59, 13.89, 13.59], [0.39, 1.79, 1.93], [10.96, 11.58, 3.28], [8.06, 5.94, 1.36], [9.33, 6.36, 9.97], [11.61, 13.27, 10.07], [10.05, 2.91, 9.87], [8.94, 9.16, 13.04], [6.18, 1.45, 11.07], [0.28, 6.91, 7.14]], "Se": [[1.8, 2.26, 11.71], [2.47, 11.59, 6.07], [5.66, 3.65, 11.79], [8.68, 1.47, 3.13], [7.15, 7.36, 7.13], [5.9, 12.84, 2.74], [13.34, 11.99, 11.05], [10.4, 8.34, 11.02], [9.49, 13.07, 11.24], [10.34, 8.63, 1.08], [2.2, 3.12, 7.48], [8.91, 12.6, 0.88], [6.69, 13.3, 8.08], [12.99, 8.62, 8.51], [5.22, 2.45, 4.52], [6.48, 4.16, 1.37], [11.16, 11.88, 8.19], [13.8, 0.13, 6.36], [9.82, 4.65, 11.53], [9.72, 1.34, 6.8], [8.29, 4.79, 4.86], [4.36, 6.24, 5.74], [1.24, 8.34, 5.31], [9.14, 1.92, 13.45], [5.55, 9.93, 4.74], [10.18, 4.82, 1.25], [6.7, 3.24, 8.0], [2.35, 6.77, 8.51], [7.29, 10.48, 10.35], [13.52, 3.63, 4.74], [13.51, 5.65, 10.96], [13.42, 9.04, 12.7], [2.19, 13.64, 9.34], [2.35, 0.76, 4.13], [2.62, 10.56, 11.53], [8.93, 12.01, 4.74], [13.97, 10.03, 2.17], [12.39, 10.77, 5.17]], "Te": [[12.76, 2.7, 13.95], [5.18, 10.15, 0.25], [1.63, 13.6, 0.56], [2.52, 3.61, 1.6], [3.69, 7.44, 2.24], [9.58, 8.44, 4.5], [2.99, 6.59, 12.46], [13.88, 6.18, 1.61], [10.67, 6.07, 7.74], [12.02, 0.0, 3.09], [7.29, 7.07, 13.18], [5.34, 13.61, 12.68], [12.47, 1.69, 10.04], [4.27, 9.75, 8.26]]}}, "density": {"method": "The volume that VASP's r²SCAN+rVV10 gave after the learned potential's quench.", "known_error": "It was about 4% under the measured density in 32 chalcogenide glasses and films.", "g_per_cm3": 4.98}, "thermal_conductivity": {"method": "Calculated by the harmonic theory of Allen and Feldman, in r²SCAN+rVV10 without spin, by our plane-wave PAW DFT code. That relaxed the cell's atoms again at its volume, to 0.003 eV/Å, and found its force constants by perturbation theory, at 300 eV and Γ. They were interpolated to 4×4×4 wavevectors, with the long-ranged forces of the Born charges. A mode's diffusivity sums its couplings to the others by the heat flux, and we gave that sum's delta function a Gaussian's standard deviation of 0.38 meV, which is four spacings of the lower half of the modes. The modes have Bose–Einstein statistics, and the structure is frozen at every temperature. Anharmonicity, the long free paths of sound waves, any electrons' heat and a film's interfaces are left out.", "known_error": "It usually reads low, and it failed its check on changes. For about 35 chalcogenide glasses and films at room temperature, it gave a median of about 0.75 of the measured value, and 0.6 to 1.15 for eight in ten. Most bulk selenides read about 0.7, as did Ge₂Sb₂Te₅, the best-measured film, while one laboratory's films and two Te-rich glasses mostly read high. It followed the changes among bulk Ge–Ga–Se glasses, but among like tellurides it did worse than assuming none. Other temperatures are unchecked, and many such glasses soften or crystallise below 600 K.", "at_300_k_w_per_m_k": 0.193, "along_x_y_and_z_at_300_k_w_per_m_k": [0.188, 0.212, 0.179], "by_temperature_w_per_m_k": {"100 K": 0.174, "150 K": 0.185, "200 K": 0.189, "250 K": 0.192, "300 K": 0.193, "400 K": 0.194, "500 K": 0.195, "600 K": 0.195}}, "dielectric_response": {"method": "Perturbation theory in r²SCAN+rVV10 by our DFT code, on one shifted k-point, with the ions' part from the harmonic modes at Γ. One soft mode can dominate that part in a cell.", "known_error": "These weren't checked against measurements, and defect levels in a quenched cell's gap can inflate them. In 99 chalcogenide cells the electronic constant was a median 6% above that of a method in VASP, and the static one 9%. In this cell, the program warned that the k-points may be too few for this response.", "electronic_dielectric_constant": 13.7, "static_dielectric_constant": 29.7, "mean_born_charges_e": {"Ge": 2.29, "Se": -2.16, "Te": -1.98}}, "run_times": ["r²SCAN+rVV10 relaxation, perturbation theory with a field and Allen–Feldman sums in our DFT code (100 atoms): 1,131 s on 16 vCPUs (AMD EPYC)."]}